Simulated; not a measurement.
{"formula": "Hf3N4", "space_group": "C2/m", "property": "band gap", "method": {"name": "HSE06, without phonons or spin–orbit coupling, but for the values that name the coupling", "program": "dft", "known_error": "In our tests on 150 semiconductors to which it gave 1 to 4 eV, HSE06 missed the measured gap by 0.3 eV on average, and was up to about 1 eV too narrow in ionic ones."}, "notes": ["HSE06's band edges were sought on its k-mesh, at points where the ground state's bands lie at or near their edges, and where its own levels pointed to a narrower gap. So a place that symmetry doesn't fix is usually taken from those bands, and is only rough.", "The change that spin–orbit coupling makes to the gap is from HSE06 made self-consistent with it.", "Coordinates of k are in the reciprocal axes of the conventional cell."], "structure": {"cell": {"a": 10.579, "b": 3.201, "c": 5.631, "beta": 105.48}, "sites": [["Hf", "2a", 0, 0, 0], ["Hf", "4i", 0.2272, 0, 0.7262], ["N", "4i", 0.1547, 0, 0.3401], ["N", "4i", 0.3799, 0, 0.1098]], "relaxed_in": "r²SCAN", "starting_structure": "a calculated one from the Open Quantum Materials Database"}, "values": {"band_gap_eV": 1.89, "gap_type": "indirect", "valence_top_at": "zone-boundary point k = (1, 0, −0.5)", "conduction_bottom_at": "near k = (0.94, 0, −0.32)", "least_direct_gap_eV": 1.93, "least_direct_gap_at": "zone-boundary point k = (1, 0, −0.5)", "band_gap_with_spin_orbit_eV": 1.89, "least_direct_gap_with_spin_orbit_eV": 1.94}, "measured": ["Measured on Hf3N4 (I-43d): band gap 2.05 eV (soft X-ray absorption and emission spectroscopy).", "Measured on Hf3N4 (I-43d): band gap 1.8 eV (at an unstated temperature, by x-ray absorption and emission).", "Measured on Hf3N4 (cubic Th3P4 type, I-43d): band gap 1.8 eV (nearly direct; spectroscopy combined with theory, soft X-ray spectroscopy)."], "ground_state": {"method": "r²SCAN", "program": "dft", "energy_above_hull_meV_per_atom": 0, "band_gap_eV": 1.3, "band_gap_with_spin_orbit_eV": 1.31, "magnetic_order": "none"}, "notes_on_the_results": {"notes": ["At their nearest, the two edges' k-points lie 0.21 Å⁻¹ apart."]}, "run_times": {"this_property": ["HSE06 single point with band energies, 2 runs (7 atoms): 4 s (36 k-points, bands at 2 k-points) and 19 s (196 k-points, bands at 4 k-points) on 16 vCPUs (AMD EPYC).", "HSE06+SOC single point with band energies (7 atoms, 36 k-points, bands at 2 k-points): 42 s on 16 vCPUs (AMD EPYC).", "Together these used 17 vCPU-minutes."]}}